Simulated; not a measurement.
{"formula": "BaLaZn10", "space_group": "Pmmm", "property": "Bader charges", "method": {"name": "r²SCAN, with Bader's analysis of the density", "program": "our DFT code", "known_error": "In our tests on over 100 crystals, our DFT code's and VASP's mean charges of an element differed by 0.01 e in the median, and by about 0.3 e at most, in perchlorates, where our DFT code's match a calculation with all the electrons."}, "notes": ["Sites are numbered by element in the order of the structure's list, and are given only where an element's atoms differ by 0.05 e or more.", "A Bader charge is not an oxidation state: in a salt it's usually smaller, and in an alloy it also counts how the atoms share the space.", "Our own script averages the atoms' charges, and gives any maximum of the density on a bond between two like atoms of a non-metal or metalloid to those atoms.", "Electrons between the atoms, as in an electride, count as an atom's unless the density has a maximum there."], "structure": {"cell": {"a": 4.217, "b": 5.542, "c": 9.609}, "sites": [["Ba", "1a", 0, 0, 0], ["La", "1g", 0, 0.5, 0.5], ["Zn", "1d", 0.5, 0, 0.5], ["Zn", "1f", 0.5, 0.5, 0], ["Zn", "2q", 0, 0, 0.3364], ["Zn", "2r", 0, 0.5, 0.171], ["Zn", "4v", 0.5, 0.2594, 0.2627]], "relaxed_in": "r²SCAN", "starting_structure": "a calculated one from the Alexandria database"}, "values": {"mean_charges_e": {"Ba": 1.11, "La": 1.4, "Zn": -0.25}, "charges_of_unlike_sites_e": {"Zn1": -0.28, "Zn2": -0.29, "Zn3": -0.2, "Zn4": -0.18, "Zn5": -0.3}, "mean_basin_volumes_Å3": {"Ba": 25.6, "La": 22.9, "Zn": 17.6}}, "ground_state": {"method": "r²SCAN", "program": "our DFT code", "energy_above_hull_meV_per_atom": 39, "magnetic_order": "none"}, "run_times": {"this_property": ["Our DFT code, r²SCAN single point with Bader charges (12 atoms, 392 k-points): 51 s on 4 vCPUs (AMD EPYC)."]}}